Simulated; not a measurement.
{"formula": "Ti2TaNb5", "space_group": "I4/mmm", "property": "magnetic ground state among collinear orders", "method": {"name": "r²SCAN", "program": "dft", "known_error": "On metals with no moment on V to Ni or in an f shell in our tests, it told rightly whether a magnet has a net moment or is an antiferromagnet in 4 of 7, gave moments to 7 of 18 that have no magnetic order, and made weak magnets' moments several times too large. Its competing phases and elements may have used any of our builds. Put on one zero, their energies agreed within 0.13 meV per atom in nine of ten, but about one magnetic run in fifty ended in another state."}, "notes": ["The moments are spins alone, and a site's is that within a sphere whose radius is about 0.4 of its atom's shortest bond.", "The values with spin–orbit coupling rest on a further run, with no atom moved and the spins started along c. All the others leave it out."], "caution": "Some of these results are doubtful; see the notes after them.", "values": {"magnetic_order": "antiferromagnetic", "kind_of_order_is_decided_in_this_method": true, "net_moment_μB_per_formula_unit": 0.0, "site_moments_μB": {"Ti": [0.57, -0.57]}, "with_spin_orbit": {"sizes_of_spin_moments_μB": {"Ti": 0.53}}, "without_it_on_the_same_k_points": {"sizes_of_spin_moments_μB": {"Ti": 0.55}}, "list_of_orders": [{"order": "the ground state's order (spins opposed in all of the Ti–Ti pairs at 3.28 Å and half at 4.65 Å)", "energy_meV_per_magnetic_atom": -1.1}, {"order": "parallel spins (0.3 μB on Ti)", "energy_meV_per_magnetic_atom": 0}, {"order": "spins opposed in all of the Ti–Ti pairs at 3.28 Å and none at 4.65 Å (0.3 μB on Ti)", "energy_meV_per_magnetic_atom": 7.4}, {"order": "no moments", "energy_meV_per_magnetic_atom": 8.3}]}, "structure": {"cell": {"a": 6.58, "c": 6.576}, "sites": [["Ti", "4c", 0, 0.5, 0], ["Ta", "2a", 0, 0, 0], ["Nb", "2b", 0, 0, 0.5], ["Nb", "8f", 0.25, 0.25, 0.25]], "relaxed_in": "r²SCAN", "starting_structure": "a calculated one from the Alexandria database"}, "ground_state": {"method": "r²SCAN", "program": "dft", "energy_above_hull_meV_per_atom": 45}, "notes_on_the_results": {"notes": ["By their coarse meshes of k-points, the list's energies can be several meV off.", "Spins are opposed in all of the Ti–Ti pairs at 3.29 Å and in half at 4.65 Å. DFT often gives a metal weak moments that the real one lacks, so this one's may not be real.", "This is the lowest state found from seven collinear starts. The list's distances and energies, per Ti, are from rougher runs with fewer k-points, on the structure relaxed from parallel spins. With the two compared states relaxed and with the full k-points, this state lies 10.9 meV per Ti below parallel spins.", "In its magnetic order, a distortion strains the crystal by up to 0.7%, which is averaged out in the structure that is given."]}}